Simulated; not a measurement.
{"formula": "SrHfS3", "space_group": "Pnma", "property": "effective masses", "method": {"name": "r²SCAN without spin–orbit coupling or phonons, as the bare bands' conductivity masses, averaged over each edge's carriers at 300 K", "program": "The DFT code and BoltzTraP2 26.3.1", "known_error": "In our tests against HSE06 with spin–orbit coupling, r²SCAN's mean masses were 8% off for the electrons of 12 semiconductors and 13% off for the holes of nine, which were mostly too light."}, "notes": ["A carrier's mass is the harmonic mean over directions.", "The distance to the next band is the least at one k-point, among the states within 0.1 eV of the edge.", "The remaining notes are on the crystal's structure and ground state.", "A crystal with this formula and space group has been made, but this one began from another, predicted structure, and needn't have the same arrangement of atoms."], "structure": {"cell": {"a": 8.609, "b": 3.805, "c": 13.92}, "sites": [["Sr", "4c", 0.0616, 0.25, 0.1795], ["Hf", "4c", 0.3287, 0.25, 0.944], ["S", "4c", 0.2104, 0.25, 0.7853], ["S", "4c", 0.3354, 0.25, 0.5134], ["S", "4c", 0.4855, 0.25, 0.1048]], "relaxed_in": "r²SCAN", "starting_structure": "a calculated one from the Open Quantum Materials Database"}, "values": {"electron_mass_mₑ": 0.55, "electron_masses_by_direction_mₑ": {"along b": 0.29, "along a": 0.79, "along c": 1.4}, "electron_density_of_states_mass_mₑ": 0.67, "effective_density_of_conduction_states_at_300_K_per_cm3": 1.4e+19, "conduction_bottom_at": "Γ", "distance_to_the_next_conduction_band_eV": 0.08, "hole_mass_mₑ": 0.6, "hole_masses_by_direction_mₑ": {"along a": 0.36, "along b": 0.63, "along c": 1.7}, "hole_density_of_states_mass_mₑ": 0.67, "effective_density_of_valence_states_at_300_K_per_cm3": 1.4e+19, "valence_top_at": "Γ", "distance_to_the_next_valence_band_eV": 0.03}, "ground_state": {"method": "r²SCAN", "program": "dft", "energy_above_hull_meV_per_atom": 0, "magnetic_order": "none"}, "notes_on_the_results": {"notes": ["The remaining notes are on the crystal's structure and ground state.", "At its size, the gap in r²SCAN is typically 20 to 40% too narrow, by our tests, and can be under half the real one."]}, "run_times": {"this_property": ["r²SCAN single point with band energies, 6 runs (20 atoms, 20 k-points): from 10 s (bands at 36 k-points) to 31 s (bands at 320 k-points) on 16 vCPUs (AMD EPYC), summing to 2.2 min.", "BoltzTraP2, band interpolation and Boltzmann transport (20 atoms, 6 bands, 381 irreducible k-points): 12 s on 4 vCPUs (Intel Xeon).", "Together these used 36 vCPU-minutes."]}}